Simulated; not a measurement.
{"formula": "Gd3NbO7", "space_group": "P-1", "property": "band gap", "method": {"name": "HSE06, without phonons or spin–orbit coupling", "program": "dft"}, "notes": ["The least direct gap is taken within one spin.", "HSE06 with spin–orbit coupling isn't set up here for magnets.", "Coordinates of k are in the reciprocal axes of the conventional cell.", "The remaining notes are on the crystal's structure and ground state.", "r²SCAN can choose the wrong magnetic order, or give one to a crystal that really has none."], "caution": "The crystal's structure or ground state is in some doubt; see the notes after the results.", "values": {"band_gap_eV": 4.31, "gap_type": "between opposite spins", "valence_top_at": "Γ", "conduction_bottom_at": "zone-boundary point k = (0.5, 0, 0)", "least_direct_gap_eV": 4.33, "least_direct_gap_at": "Γ", "band_gap_with_spin_orbit_eV": null}, "structure": {"cell": {"a": 6.41, "b": 6.522, "c": 7.625, "alpha": 73.17, "beta": 89.82, "gamma": 82.61}, "sites": [["Gd", "2i", 0.2613, 0.4645, 0.383], ["Gd", "2i", 0.2609, 0.4597, 0.8898], ["Gd", "2i", 0.4537, 0.9931, 0.7502], ["Nb", "1a", 0, 0, 0], ["Nb", "1b", 0, 0, 0.5], ["O", "2i", 0.0767, 0.6727, 0.1015], ["O", "2i", 0.0788, 0.6796, 0.5567], ["O", "2i", 0.0811, 0.9644, 0.7598], ["O", "2i", 0.2879, 0.0689, 0.0158], ["O", "2i", 0.2889, 0.0699, 0.4504], ["O", "2i", 0.4421, 0.3496, 0.6645], ["O", "2i", 0.4575, 0.3623, 0.1587]], "relaxed_in": "r²SCAN", "starting_structure": "a calculated one from the Alexandria database"}, "ground_state": {"method": "r²SCAN", "program": "dft", "energy_above_hull_meV_per_atom": 0, "band_gap_eV": 3.16, "magnetic_order": "ferrimagnetic", "kind_of_order_is_decided_in_this_method": false}, "notes_on_the_results": {"notes": ["The valence top is in the spin of the negative moments, and the conduction bottom in the other.", "The remaining notes are on the crystal's structure and ground state.", "The magnetic order is undecided, since the lowest states are too close to rank with confidence. Its opposed Gd moments are equal, as in an antiferromagnet, and it counts as ferrimagnetic only because no symmetry relates their sites.", "The gap depends on the order: in r²SCAN and on the same k-points, another state, with a net moment of 7.0 μB per formula unit, has a gap that is 0.06 eV narrower."], "on_the_method": {"known_error": "In our tests on 35 oxides of early transition metals to which it gave over 4 eV, HSE06's gap was always wider than the measured one, mostly an edge of absorption, by 1.0 eV on average."}}, "run_times": {"this_property": ["HSE06 single point with band energies (22 atoms, 18 k-points, bands at 8 k-points, spin-polarised): 1.8 min on 16 vCPUs (AMD EPYC)."]}}